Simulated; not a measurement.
{"formula": "SrCuSn2", "space_group": "Cmcm", "property": "orbital make-up of the electronic states", "method": {"name": "r²SCAN, with Löwdin's projections of the states", "program": "our DFT code", "known_error": "In our tests on 61 crystals, our DFT code and VASP agreed within 0.05 eV on a centre and 1 point on a share nine times in ten, but another choice of orbitals often changes a share by 10 to 60% of itself, and typically moves a centre by 0.1 eV, or by 0.3 for an early metal's d and 0.7 for a metal's p."}, "notes": ["Our DFT code projects the states on free atoms' orbitals, made orthogonal by Löwdin's method, and our own script averages over energy, so counts and shares are approximate.", "A shell's centre is the mean energy of the middle 80% of its filled states, over all its element's atoms, and its marks are the means around their 10% and 90% points. Its count includes its share of the bonds, so a formally empty shell has one too.", "Energies are from the Fermi level, and states are counted down to −12 eV, or −17 for Sn 5s and Sn 5p. A shell may have gaps between its marks, so its centre is a mean and needn't be a level. Weight in a distant band can pull a mark far out, and the centre too.", "Densities of states are of both spins, and are converged to about 5%, except beside narrow peaks and in dips. Those at the Fermi level are averaged over about 0.1 eV, so beside a steep edge they take in its tail.", "The rest of the states lies in shells that aren't named, such as most elements' outer s, or in no orbital, as between the atoms. Most metals' empty p shells aren't projected on, so their neighbours' counts and shares take in part of that weight.", "The empty d shell of Sr is projected on for the shares, and not for the counts.", "The d shell of Sr is wide enough to take in part of the neighbours' states, so its weight at the Fermi level can be too high.", "These states are calculated without spin–orbit coupling, which would split Sn 5p."], "values": {"filled_shells": {"Cu 3d": {"electrons_per_atom": 9.8, "centre_eV": -3.29, "lower_mark_eV": -3.9, "upper_mark_eV": -2.5}, "Sn 5s": {"electrons_per_atom": 1.6, "centre_eV": -7.44, "lower_mark_eV": -9.6, "upper_mark_eV": -2.7}, "Sn 5p": {"electrons_per_atom": 3.2, "centre_eV": -2.61, "lower_mark_eV": -6.3, "upper_mark_eV": -0.6}}, "states_at_the_fermi_level_per_eV_per_atom": 0.33, "mean_states_per_eV_per_atom_in_ranges_from_the_fermi_level": {"−1.5 to 0 eV": 0.48, "−0.3 to 0 eV": 0.33, "0 to 0.3 eV": 0.33, "0 to 1.5 eV": 0.28}, "shares_at_the_fermi_level_percent": {"Sn 5p": 54, "Sr 4d": 24, "Cu 3d": 8, "Sn 5s": 7, "the rest": 6}, "states_at_the_fermi_level_per_eV_per_atom_of_its_element": {"Sr 4d": 0.32, "Cu 3d": 0.11, "Sn 5s": 0.048, "Sn 5p": 0.36}}, "structure": {"cell": {"a": 4.619, "b": 19.368, "c": 4.556}, "sites": [["Sr", "4c", 0, 0.1082, 0.25], ["Cu", "4c", 0, 0.3241, 0.25], ["Sn", "4c", 0, 0.4567, 0.25], ["Sn", "4c", 0, 0.75, 0.25]], "relaxed_in": "r²SCAN", "starting_structure": "a measured one from the Crystallography Open Database"}, "ground_state": {"method": "r²SCAN", "program": "our DFT code", "energy_above_hull_meV_per_atom": 0, "magnetic_order": "none"}, "notes_on_the_results": {"notes": ["Within 1.5 eV of the Fermi level the density of states, per eV and atom and averaged over about 0.1 eV, is highest (0.61) at −1.15 eV. Within 1.5 eV of the Fermi level it is lowest (0.20) at +0.70 eV."]}, "run_times": {"this_property": ["Our DFT code, r²SCAN single point with density of states, 2 runs (8 atoms, 8×8×8 k-mesh, 15×15×15 k-mesh for the density of states): 23 to 60 s each on 16 vCPUs.", "Of these, the runs added for the analysis of the shells used 16 vCPU-minutes.", "Of these, the runs added for the analysis of the Fermi level used 6.1 vCPU-minutes."]}}